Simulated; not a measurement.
{"formula": "LaIrSn", "space_group": "Pnma", "property": "Mössbauer parameters", "of": {"nucleus": "193Ir"}, "method": {"name": "r²SCAN", "program": "dft", "known_error": "These runs use's own PAW data, which differ from the ground state's."}, "notes": ["Spin–orbit coupling is left out, which can move the gradients at and beside Ir and Sn. In our tests it moved some heavy elements' by next to nothing, and Bi's in Bi₂Se₃ by over half."], "values": {"sites": {"Ir": {"isomer_shift_mm_per_s": 0.52, "quadrupole_splitting_mm_per_s": 4.75, "Vzz_1e21_V_per_m2": 30.7, "asymmetry": 0.16, "Vzz_axis": "at 75° to its shortest bond (to Sn)"}}}, "structure": {"cell": {"a": 7.385, "b": 4.68, "c": 8.076}, "sites": [["La", "4c", 0.0341, 0.25, 0.1809], ["Ir", "4c", 0.2766, 0.25, 0.8943], ["Sn", "4c", 0.1522, 0.25, 0.5725]], "relaxed_in": "r²SCAN", "starting_structure": "a calculated one from the Alexandria database"}, "ground_state": {"method": "r²SCAN", "program": "dft", "energy_above_hull_meV_per_atom": 15, "magnetic_order": "none"}, "notes_on_the_results": {"notes": ["The parameters are for atoms at rest. Velocities are for the γ ray of 73 keV. The splitting has the sign of eQVzz, for the ground level's tabulated quadrupole moment Q of +751 mb (Stone, IAEA, INDC(NDS)-0833, 2021).", "By Löwdin's projections in the DFT code, Ir's d orbitals hold 8.16 electrons, and dxy + dx²−y² − (dxz + dyz)/2 − dz² is −0.01, with z along the axis of Vzz. These counts move charge from anions to cations, so they compare only between sites with like neighbours, and to about 0.03 electron. A positive imbalance makes Vzz more positive, but uneven p orbitals, which aren't counted, often outweigh it.", "The isomer shift is against Ir metal, from the density at the nucleus by a straight line that is fitted to the measured shifts of 7 sites. So few sites make the known error itself unsure, and five of them are complex ions, which we calculated in salts of our own choice.", "The remaining notes are on the crystal's structure and ground state.", "The crystal lies 15 meV per atom above another structure of this formula, one from the Materials Project in space group P-62m."]}, "run_times": {"this_property": ["r²SCAN single point with electric field gradients (12 atoms, 672 k-points): 2.5 min on 4 vCPUs (Intel Xeon).", "r²SCAN single point with electric field gradients on a coarser k-mesh as a check (12 atoms, 320 k-points): 61 s on 4 vCPUs (Intel Xeon).", "r²SCAN single point (12 atoms, 320 k-points): 21 s on 16 vCPUs (Intel Xeon).", "Together these used 20 vCPU-minutes."]}}